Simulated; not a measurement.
{"formula": "Cu2PdO4", "space_group": "C2/m", "property": "orbital make-up of the electronic states", "method": {"name": "r²SCAN+U (U = 3 eV on Cu), with Löwdin's projections of the states", "program": "our DFT code", "known_error": "In our tests on eleven compounds of Cr to Ni, VASP's U, which acts on other orbitals than our DFT code's, gave the d states 1 to 9 points more of the valence edge, in one made the lowest empty state another band's, and moved the d states' centre up by up to 0.4 eV and the anion's p down by up to 0.6 in the five where those were compared, while another choice of orbitals often changes a share by 10 to 60% of itself."}, "notes": ["Our DFT code projects the states on free atoms' orbitals, made orthogonal by Löwdin's method, and our own script averages over energy, so counts and shares are approximate.", "A shell's centre is the mean energy of the middle 80% of its filled states, over all its element's atoms, and its marks are the means around their 10% and 90% points. Its count includes its share of the bonds, so a formally empty shell has one too.", "What a shell has below the lowest energy that is counted, as in the 2s bands of N, O and F, is left out, so its count can be short.", "Energies are from the valence-band top, and states are counted down to −12 eV. A shell may have gaps between its marks, so its centre is a mean and needn't be a level. Weight in a distant band can pull a mark far out, and the centre too.", "The U lowers the filled states of the shell that it acts on and raises the empty ones, so these figures depend on its size.", "The shares of the highest filled and the lowest empty state are means over any states that are degenerate with them. Those within 0.3 eV can differ, since a flatter band nearby can outweigh that state.", "The rest of the states lies in shells that aren't named, such as most elements' outer s, or in no orbital, as between the atoms. Most metals' empty p shells aren't projected on, so their neighbours' counts and shares take in part of that weight.", "The remaining notes are on the crystal's structure and ground state.", "In our tests on ten oxides and oxychlorides of divalent Cu, the gap in r²SCAN with a U missed measured ones by 0.4 eV on average, and was from 1.0 too narrow to 0.4 too wide.", "r²SCAN+U can choose the wrong magnetic order, or give one to a crystal that really has none.", "Where Cu is beyond divalent, the gap and the moments can be false: r²SCAN with a U gave both to LaCuO₃, whose films are paramagnetic metals (Wang et al., arXiv:2504.07369, 2025)."], "caution": "The crystal's structure or ground state is in some doubt; see the notes after the results.", "values": {"filled_shells": {"Cu 3d": {"electrons_per_atom": 9.2, "centre_eV": -4.17, "lower_mark_eV": -6.5, "upper_mark_eV": -2.0}, "Pd 4d": {"electrons_per_atom": 7.9, "centre_eV": -4.46, "lower_mark_eV": -7.2, "upper_mark_eV": -1.7}, "O 2p": {"electrons_per_atom": 5.0, "centre_eV": -4.08, "lower_mark_eV": -7.0, "upper_mark_eV": -1.3}}, "shares_within_0.3_eV_of_the_valence_band_top_percent": {"O 2p": 62, "Cu 3d": 29, "Pd 4d": 7, "the rest": 2}, "shares_within_0.3_eV_of_the_conduction_band_bottom_percent": {"Pd 4d": 39, "O 2p": 37, "Cu 3d": 12, "the rest": 12}, "shares_of_the_highest_filled_state_percent": {"O 2p": 65, "Cu 3d": 28, "Pd 4d": 6, "the rest": 1}, "shares_of_the_lowest_empty_state_percent": {"Pd 4d": 47, "O 2p": 34, "Cu 3d": 5, "the rest": 14}}, "structure": {"cell": {"a": 10.438, "b": 3.191, "c": 4.913, "beta": 112.81}, "sites": [["Cu", "4i", 0.302, 0, 0.3249], ["Pd", "2a", 0, 0, 0], ["O", "4i", 0.1392, 0, 0.4164], ["O", "4i", 0.3933, 0, 0.065]], "relaxed_in": "r²SCAN+U (U = 3 eV on Cu)", "starting_structure": "a calculated one from the Alexandria database"}, "ground_state": {"method": "r²SCAN+U", "program": "our DFT code", "energy_above_hull_meV_per_atom": 104, "magnetic_order": "antiferromagnetic"}, "notes_on_the_results": {"notes": ["The remaining notes are on the crystal's structure and ground state.", "The electrons with a U may settle in several states, and this is the lowest that a search found in this cell."]}, "run_times": {"this_property": ["Our DFT code, r²SCAN+U single point with density of states (14 atoms, 162 k-points, 1,224-point k-mesh for the density of states, spin-polarised): 32 s on 16 vCPUs (AMD EPYC)."]}}